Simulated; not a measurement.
{"formula": "BaMnS2", "space_group": "P4/nmm", "property": "magnetic ground state among collinear orders", "method": {"name": "r²SCAN+rVV10", "program": "dft", "known_error": "On insulators without a U in our tests, it told rightly whether a magnet has a net moment or is an antiferromagnet in 124 of 135, missed measured ordered moments by 0.4 μB on average, and gave an order to 9 of 22 that really have none. Its competing phases and elements may have used any of our builds. Put on one zero, their energies agreed within 0.13 meV per atom in nine of ten, but about one magnetic run in fifty ended in another state."}, "notes": ["The moments are spins alone, and a site's is that within a sphere whose radius is about 0.4 of its atom's shortest bond.", "A label such as S2 counts that element's sites, in the structure's order.", "Without a U, the gap in r²SCAN+rVV10 of a compound with moments on an open d shell can be several times too narrow."], "caution": "Some of these results are doubtful; see the notes after them.", "structure": {"origin_choice": 2, "cell": {"a": 4.663, "c": 9.001}, "sites": [["Ba", "2c", 0.25, 0.25, 0.3037], ["Mn", "2c", 0.25, 0.25, 0.9074], ["S", "2a", 0.75, 0.25, 0], ["S", "2c", 0.25, 0.25, 0.6468]], "relaxed_in": "r²SCAN+rVV10", "starting_structure": "a calculated one from the Alexandria database"}, "values": {"magnetic_order": "antiferromagnetic", "kind_of_order_is_decided_in_this_method": true, "net_moment_μB_per_formula_unit": 0.0, "site_moments_μB": {"Mn": [4.0, -4.0], "S2": [0.04, -0.04]}, "list_of_orders": [{"order": "the ground state's order (spins opposed in half of the Mn–Mn pairs at 3.74 Å, all at 4.71 Å and half at 8.02 Å)", "energy_meV_per_magnetic_atom": -137}, {"order": "spins opposed in half of the Mn–Mn pairs at 3.74 Å, half at 4.71 Å and half at 8.02 Å", "energy_meV_per_magnetic_atom": -97}, {"order": "spins opposed in all of the Mn–Mn pairs at 3.74 Å, none at 4.71 Å and all at 8.02 Å", "energy_meV_per_magnetic_atom": -40}, {"order": "spins opposed in all of the Mn–Mn pairs at 3.74 Å, none at 4.71 Å and none at 8.02 Å", "energy_meV_per_magnetic_atom": -38}, {"order": "parallel spins", "energy_meV_per_magnetic_atom": 0}]}, "ground_state": {"method": "r²SCAN+rVV10", "program": "dft", "energy_above_hull_meV_per_atom": 37}, "notes_on_the_results": {"notes": ["By their coarse meshes of k-points, the list's energies can be several meV off.", "In a separate calculation of its elastic constants at 0 K, a strain lowered the structure's energy, so it came out mechanically unstable. These values are for it undistorted.", "The crystal lies 37 meV per atom above another structure of this formula, one from the Materials Project in space group Pnma.", "Spins are opposed in half of the Mn–Mn pairs at 3.70 Å and in all at 4.66 Å. The spins form alternating (110) layers, 3.3 Å apart. The pairs that S bridges at over 140° are Mn–S–Mn at 4.66 Å (141°), all opposed.", "This is the lowest state found from six collinear starts. The list's distances and energies, per Mn, are from rougher runs with fewer k-points, on the structure relaxed from parallel spins. With the two compared states relaxed and with the full k-points, this state lies 148 meV per Mn below parallel spins. The list leaves out further states, from −4.5 up."]}}